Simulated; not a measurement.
{"formula": "C18H14O4", "space_group": "P-1", "property": "relaxed structure and formation energy", "method": {"name": "r²SCAN+rVV10", "program": "dft", "known_error": "On molecular and organic crystals with hydrogen in our tests, none with a Hubbard U, it put 14 formation energies 0.1 eV per atom below their measured enthalpies, and made volumes 5% too small, on average. Its competing phases and elements may have used any of our builds. Put on one zero, their energies agreed within 0.13 meV per atom in nine of ten, but about one magnetic run in fifty ended in another state."}, "notes": ["The hull is built from a list of measured and predicted phases of these elements, in the same method. Most of those were relaxed by a learned potential and then loosely by DFT, which in a few left the potential's cell as it was.", "The formation energy leaves out zero-point energy, which matters with so much hydrogen.", "The cohesive energy is relative to free atoms, and not to free molecules.", "An organic compound can lie far above the hull and still keep, since its bonds change only over high barriers.", "The groups are judged by their atoms' distances, and leave out bonds to metals.", "A label such as C1 counts that element's sites, in the structure's order.", "The formation energy is relative to graphite, H₂ molecules and O₂ molecules.", "Our list of phases has no other structure of this formula, so none was compared."], "caution": "Some of these results are doubtful; see the notes after them.", "values": {"formation_energy_eV_per_atom": -0.196, "energy_above_hull_meV_per_atom": 213, "cohesive_energy_eV_per_atom": 5.28, "band_gap_eV": 1.77, "gap_is_direct": false, "least_direct_gap_eV": 1.78, "density_g_per_cm3": 1.51, "volume_Å3_per_atom": 9.01, "magnetic_order": "none", "covalent_groups_of_non_metals_per_formula_unit": {"C18H14O4": 1}, "dimensions_of_bonding": 0, "is_polar": false, "nearest_neighbours_Å": {"C–H": 1.08, "C–O": 1.22, "C–C": 1.37}, "neighbours": {"C1 and C17": "2 H at 1.09 to 1.10 Å (105 to 108° apart) and 2 C at 1.47 to 1.54 Å (C–C–C 110 to 115°)", "C2, C3, C11, C16 and C18": "1 O at 1.22 to 1.36 Å and 2 C at 1.37 to 1.51 Å", "C4, C8, C9 and C14": "3 C at 1.37 to 1.50 Å", "C5, C6, C13 and C15": "1 H at 1.08 to 1.09 Å and 2 C at 1.39 Å (C–C–C 120°)", "C7 and C12": "3 H at 1.09 Å and 1 C at 1.53 Å", "C10": "4 C (2 at 1.53 and 2 at 1.54 Å)", "H1, H2, H3, H4, H5, H6, H7, H8, H9, H10, H11, H12, H13 and H14": "1 C at 1.08 to 1.10 Å", "O1": "2 C at 1.35 and 1.36 Å (107° apart)", "O2, O3 and O4": "1 C at 1.22 to 1.23 Å"}, "lowest_mixture_of_other_formulas": [{"formula": "C", "share_of_atoms": 0.458}, {"formula": "H2O", "space_group": "R-3", "share_of_atoms": 0.333, "formation_energy_eV_per_atom": -1.067, "structure_is_from": "the Materials Project"}, {"formula": "CH4", "space_group": "I-43m", "share_of_atoms": 0.208, "formation_energy_eV_per_atom": -0.258, "structure_is_from": "the Materials Project"}], "energy_above_that_mixture_meV_per_atom": 213}, "structure": {"cell": {"a": 5.651, "b": 6.655, "c": 17.713, "alpha": 91.24, "beta": 83.8, "gamma": 78.8}, "sites": [["C", "2i", 0.0133, 0.3091, 0.1851], ["C", "2i", 0.0408, 0.1196, 0.2272], ["C", "2i", 0.0635, 0.1038, 0.695], ["C", "2i", 0.1, 0.4007, 0.6186], ["C", "2i", 0.1051, 0.212, 0.4261], ["C", "2i", 0.1362, 0.7025, 0.5489], ["C", "2i", 0.1295, 0.1524, 0.0528], ["C", "2i", 0.1426, 0.5118, 0.3549], ["C", "2i", 0.1712, 0.8152, 0.2756], ["C", "2i", 0.2037, 0.2831, 0.1148], ["C", "2i", 0.2167, 0.1946, 0.6405], ["C", "2i", 0.2181, 0.4952, 0.0856], ["C", "2i", 0.2374, 0.509, 0.5712], ["C", "2i", 0.2409, 0.962, 0.2241], ["C", "2i", 0.2435, 0.3179, 0.3778], ["C", "2i", 0.2938, 0.6158, 0.3], ["C", "2i", 0.4516, 0.1791, 0.1378], ["C", "2i", 0.4593, 0.9722, 0.1724], ["H", "2i", 0.0423, 0.7708, 0.9655], ["H", "2i", 0.0359, 0.4354, 0.2227], ["H", "2i", 0.0364, 0.5821, 0.0796], ["H", "2i", 0.1063, 0.002, 0.0725], ["H", "2i", 0.1702, 0.6452, 0.8305], ["H", "2i", 0.1883, 0.0617, 0.443], ["H", "2i", 0.2466, 0.7865, 0.5127], ["H", "2i", 0.2652, 0.1302, 0.0029], ["H", "2i", 0.3016, 0.5825, 0.1246], ["H", "2i", 0.3264, 0.4814, 0.0301], ["H", "2i", 0.4248, 0.4389, 0.5531], ["H", "2i", 0.4297, 0.2495, 0.3572], ["H", "2i", 0.4078, 0.8389, 0.9106], ["H", "2i", 0.5007, 0.2783, 0.1815], ["O", "2i", 0.144, 0.919, 0.724], ["O", "2i", 0.3668, 0.169, 0.8411], ["O", "2i", 0.4225, 0.1089, 0.6146], ["O", "2i", 0.502, 0.5351, 0.2759]], "relaxed_in": "r²SCAN+rVV10", "before_relaxation": {"source": "a measured one from the Crystallography Open Database", "space_group": "P-1", "cell": {"a": 5.808, "b": 6.751, "c": 18.332, "alpha": 89.82, "beta": 81.32, "gamma": 78.18}, "sites": [["C", "2i", 0.0139, 0.3004, 0.1861], ["C", "2i", 0.042, 0.1124, 0.2273], ["C", "2i", 0.0599, 0.1101, 0.6953], ["C", "2i", 0.0943, 0.4062, 0.6191], ["C", "2i", 0.1105, 0.2132, 0.4238], ["C", "2i", 0.1245, 0.7035, 0.5497], ["C", "2i", 0.1295, 0.1502, 0.0578], ["C", "2i", 0.1443, 0.5078, 0.3529], ["C", "2i", 0.1696, 0.811, 0.2745], ["C", "2i", 0.1996, 0.2777, 0.1164], ["C", "2i", 0.2101, 0.202, 0.6407], ["C", "2i", 0.2134, 0.4868, 0.087], ["C", "2i", 0.2246, 0.5134, 0.5711], ["C", "2i", 0.2363, 0.958, 0.2235], ["C", "2i", 0.2431, 0.3177, 0.3752], ["C", "2i", 0.2909, 0.6139, 0.2983], ["C", "2i", 0.4429, 0.1725, 0.1367], ["C", "2i", 0.4519, 0.9703, 0.1713], ["H", "2i", 0.0219, 0.7838, 0.9545], ["H", "2i", 0.0321, 0.4107, 0.2171], ["H", "2i", 0.0616, 0.5514, 0.0746], ["H", "2i", 0.1188, 0.0191, 0.0768], ["H", "2i", 0.1445, 0.6671, 0.8273], ["H", "2i", 0.1795, 0.0859, 0.4388], ["H", "2i", 0.2148, 0.7752, 0.5176], ["H", "2i", 0.2477, 0.1351, 0.0144], ["H", "2i", 0.2552, 0.567, 0.1241], ["H", "2i", 0.332, 0.4738, 0.0438], ["H", "2i", 0.3827, 0.4568, 0.5529], ["H", "2i", 0.4009, 0.2597, 0.3572], ["H", "2i", 0.4403, 0.8444, 0.9078], ["H", "2i", 0.4901, 0.2617, 0.1704], ["O", "2i", 0.1416, 0.9262, 0.7234], ["O", "2i", 0.378, 0.1681, 0.8422], ["O", "2i", 0.4115, 0.1186, 0.6146], ["O", "2i", 0.4964, 0.5377, 0.2744]]}}, "measured": ["Measured at an unlisted temperature: a = 5.808 Å, b = 6.751 Å, c = 18.332 Å, α = 89.82°, β = 81.32° and γ = 78.18° (Hu, Acta Crystallographica E, 2008; COD 2218916). The relaxed volume is 6.7% smaller. In the measured cell, the relaxed fractional coordinates put every atom but H within 0.10 Å of its measured place, and every H within 0.31 Å. A measured place of H is often rough, above all where it was found with X-rays, which hardly see H and put it too near the atom that it is bonded to."], "notes_on_the_results": {"notes": ["DFT reaches this structure both by itself and after a learned potential has taken the relaxation's first steps. No distortion of lower symmetry was looked for, except any that an order of spins or orbitals brings, so the crystal may be unstable against one.", "Its volume ends 7% smaller than in the measured structure from which it began. The calculation leaves out thermal and zero-point expansion.", "The strongest bonds, judged by their lengths, form separate C₁₈H₁₄O₄ groups, and the shortest contact between those is H–H at 2.01 Å. Between atoms other than H it is C–O at 3.08 Å.", "No moments survive from a start with parallel spins.", "The band gap is indirect, from the zone-boundary point k = (0.5, 0, 0.5) to a point near k = (−0.43, 0.3, 0.07). The least direct gap lies at the zone-boundary point k = (0.5, 0, 0.5). Here k is in the reciprocal axes of the conventional cell.", "In our tests on crystals of molecules, so narrow a gap in r²SCAN+rVV10 was typically 25 to 40% narrower than HSE06's, which may itself be too narrow."]}, "run_times": {"relaxation_and_ground_state": ["The learned potential PET-MAD, first guess at the structure, which DFT may not use (72 atoms): 67 s on 4 vCPUs (AMD EPYC).", "r²SCAN+rVV10 single point, 2 runs (72 atoms, 16 k-points, spin-polarised): 13 to 24 s each on 16 vCPUs (Intel Xeon).", "r²SCAN+rVV10 relaxation, 5 runs (72 atoms): from 18 s (16 k-points, 2 steps) to 72 s (70 k-points, 2 steps) on 16 vCPUs (Intel Xeon), summing to 3.7 min.", "r²SCAN+rVV10 single point with band energies, 3 runs (72 atoms, 16 k-points): from 20 s (bands at 15 k-points) to 51 s (bands at 54 k-points) on 16 vCPUs (Intel Xeon), summing to 1.7 min.", "Together these used 1.7 vCPU-hours."]}}